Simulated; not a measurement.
{"material": "Mo₀.₅W₀.₅Te₂ on In₂Se₃-oct", "family": "stacked monolayers of unlike semiconductors", "design": {"first": "In2Se3-oct", "second": "Mo0.5W0.5Te2"}, "what": "The band offsets of one monolayer on another. The barrier for an electron is the second sheet's conduction edge less the first's, and for a hole the first's valence edge less the second's. Where a sheet's two faces are of different elements, the one named last faces the other sheet. A polar sheet's free structure may be given either way up. No sheet's stability was tested. Structures are Cartesian, in Å.", "method": "Each free sheet is relaxed in r²SCAN+rVV10 within its structure type, after a rough relaxation in PBEsol. Its band edges against the vacuum are HSE06's, with r²SCAN's shift by spin–orbit coupling. A slightly strained common cell, relaxed in r²SCAN+rVV10, adds the dipole that joining makes. It stands for a twisted or incommensurate stack, on which the spacing and binding depend. The sheets' mixing of states and screening of each other are left out, as are excitons, and an alloy is one ordered cell. All is in VASP, without spin polarisation.", "check_against_measurements": {"summary": "No barrier for electrons was scored against a measurement in this family. Five between dichalcogenides of Mo, W or Pt were missed by 0.07 eV on average (Baranowski 2017, Li 2021, Catanzaro 2023, Zhao 2024, Zhang 2025). The one that was found for another sheet, from MoS₂ into BN, is converted from two measurements for holes that disagree (Xing 2020, Huberich 2026), and the calculation is 1.3 eV under their mean. The barrier for holes failed its check, mostly through doubtful measurements that it missed by up to 2.8 eV, as from WSe₂ into SnS₂ (Zribi 2019). It was 0.4 to 0.5 eV too small into BN from three dichalcogenides (Ulstrup 2019, Sushko 2020, Magorrian 2022), and 0.4 too large from MoSe₂ into PbI₂ (Xiao 2020). From WS₂ into GaS it is 0.97 eV, against 0.58 for stoichiometric GaS and 0.92 for a sulphur-poor film (Lu 2021). The least change below is a guess from those misses. No binding energy was checked.", "properties": {"barrier for electrons": {"bar": "unchecked", "least_change_taken_as_resolved": "0.6 eV"}}, "failed": {"barrier for holes": "an error in a change of 1.12 eV, against a bar of 0.35 and 1.07 for predicting no change, mostly through three doubtful measurements among nine"}}, "warnings": ["The telluride alloy is in its prismatic form. Grown crystals with over about 8% of W are distorted semimetals instead (Rhodes et al., arXiv:1610.02480)."], "caution": "Some of these results are doubtful; see the notes after them.", "first": {"name": "In2Se3-oct", "formula": "In2Se3", "structure_type": "the polar α form, whose octahedral In is nearer the other sheet for oct, and whose tetrahedral In for tet", "edges_against_the_facing_vacuum_eV": {"r2SCAN": {"valence": -6.705, "conduction": -5.499}, "HSE06": {"valence": -6.989, "conduction": -5.432}, "HSE06_with_spin_orbit_shift": {"valence": -6.934, "conduction": -5.43}}, "edges_in_this_cell's_zone": ["Γ", "Γ"], "gap_eV": 1.504, "least_direct_gap_eV": 1.504, "vacuum_rise_from_far_to_facing_side_eV": 1.433, "before_relaxing": {"symbols": ["Se", "In", "Se", "In", "Se"], "cell": [[4.0348, 0.0, 0.0], [-2.0174, 3.494239, 0.0], [0.0, 0.0, 20.217328]], "positions": [[0.0, 0.0, 7.0], [0.0, 2.329493, 8.199109], [0.0, 2.329493, 10.819109], [2.0174, 1.164746, 12.018218], [0.0, 0.0, 13.217328]]}, "relaxed": {"symbols": ["Se", "In", "Se", "In", "Se"], "cell": [[4.032916, 0.0, 0.0], [-2.016458, 3.492607, 0.0], [0.0, 0.0, 20.744168]], "positions": [[0.0, 0.0, 7.0], [-0.0, 2.328405, 8.237844], [-0.0, 2.328405, 10.748834], [2.016458, 1.164202, 12.42927], [0.0, 0.0, 13.744168]]}}, "second": {"name": "Mo0.5W0.5Te2", "formula": "MoWTe4", "structure_type": "trigonal prisms, with the metals ordered in a 2×2 cell", "edges_against_the_facing_vacuum_eV": {"r2SCAN": {"valence": -4.936, "conduction": -3.776}, "HSE06": {"valence": -5.115, "conduction": -3.632}, "HSE06_with_spin_orbit_shift": {"valence": -4.917, "conduction": -3.631}}, "edges_in_this_cell's_zone": ["K", "K"], "gap_eV": 1.286, "least_direct_gap_eV": 1.286, "vacuum_rise_from_far_to_facing_side_eV": 0.0, "before_relaxing": {"symbols": ["Te", "Mo", "Te", "Te", "Mo", "Te", "Te", "W", "Te", "Te", "W", "Te"], "cell": [[7.1788, 0.0, 0.0], [-3.5894, 6.217023, 0.0], [0.0, 0.0, 17.58497]], "positions": [[0.0, 2.072341, 7.0], [0.0, 0.0, 8.792485], [0.0, 2.072341, 10.58497], [-1.7947, 5.180853, 7.0], [-1.7947, 3.108512, 8.792485], [-1.7947, 5.180853, 10.58497], [3.5894, 2.072341, 7.0], [3.5894, 0.0, 8.792485], [3.5894, 2.072341, 10.58497], [1.7947, 5.180853, 7.0], [1.7947, 3.108512, 8.792485], [1.7947, 5.180853, 10.58497]]}, "relaxed": {"symbols": ["Te", "Mo", "Te", "Te", "Mo", "Te", "Te", "W", "Te", "Te", "W", "Te"], "cell": [[7.086138, -5.8e-05, 0.0], [-3.543119, 6.136863, 0.0], [0.0, 0.0, 17.595592]], "positions": [[-0.000896, 2.045103, 7.0], [0.002971, 0.001715, 8.797796], [-0.000896, 2.045103, 10.595592], [-1.772456, 5.113535, 7.0], [-1.768588, 3.070147, 8.797796], [-1.772456, 5.113535, 10.595592], [3.544124, 2.046201, 7.002349], [-0.003405, 6.134897, 8.797796], [3.544124, 2.046201, 10.593243], [1.772564, 5.114632, 7.002349], [1.768154, 3.066465, 8.797796], [1.772564, 5.114632, 10.593243]]}}, "alignment": "type III, with the conduction edge of In₂Se₃-oct 0.19 eV below the valence edge of Mo₀.₅W₀.₅Te₂", "barriers_from_first_into_second_eV": {"electron": 1.477, "hole": -1.695}, "stack": {"principal_strains": [[-0.0126, -0.0126], [0.0131, 0.0131]], "spacing_A": 3.629, "rigid_binding_meV_per_A2": 15.71, "rise_of_second_sheet_by_the_dipole_eV": -0.322, "before_relaxing": {"symbols": ["Se", "In", "Se", "In", "Se", "Se", "In", "Se", "In", "Se", "Se", "In", "Se", "In", "Se", "Se", "In", "Se", "In", "Se", "Se", "In", "Se", "In", "Se", "Se", "In", "Se", "In", "Se", "Se", "In", "Se", "In", "Se", "Se", "In", "Se", "In", "Se", "Se", "In", "Se", "In", "Se", "Se", "In", "Se", "In", "Se", "Se", "In", "Se", "In", "Se", "Se", "In", "Se", "In", "Se", "Se", "In", "Se", "In", "Se", "Te", "Mo", "Te", "Te", "Mo", "Te", "Te", "W", "Te", "Te", "W", "Te", "Te", "Mo", "Te", "Te", "Mo", "Te", "Te", "W", "Te", "Te", "W", "Te", "Te", "Mo", "Te", "Te", "Mo", "Te", "Te", "W", "Te", "Te", "W", "Te", "Te", "Mo", "Te", "Te", "Mo", "Te", "Te", "W", "Te", "Te", "W", "Te"], "cell": [[14.357862, 0.0, 0.0], [-7.17893, 12.434159, 0.0], [0.0, 0.0, 27.76876]], "positions": [[-3.313352, 11.477685, 7.0], [-1.656676, 9.883562, 8.237844], [-1.656676, 9.883562, 10.748834], [-3.865578, 9.245913, 12.42927], [-3.313352, 11.477685, 13.744168], [0.552226, 10.521212, 7.0], [2.208903, 8.927088, 8.237844], [2.208903, 8.927088, 10.748834], [0.0, 8.28944, 12.42927], [0.552226, 10.521212, 13.744168], [4.417804, 9.564738, 7.0], [6.074481, 7.970615, 8.237844], [6.074481, 7.970615, 10.748834], [3.865579, 7.332966, 12.42927], [4.417804, 9.564738, 13.744168], [8.283383, 8.608264, 7.0], [9.940059, 7.014141, 8.237844], [9.940059, 7.014141, 10.748834], [7.731157, 6.376492, 12.42927], [8.283383, 8.608264, 13.744168], [-2.208901, 7.65179, 7.0], [-0.552225, 6.057667, 8.237844], [-0.552225, 6.057667, 10.748834], [-2.761127, 5.420018, 12.42927], [-2.208901, 7.65179, 13.744168], [1.656677, 6.695316, 7.0], [3.313353, 5.101193, 8.237844], [3.313353, 5.101193, 10.748834], [1.104451, 4.463545, 12.42927], [1.656677, 6.695316, 13.744168], [5.522255, 5.738843, 7.0], [7.178932, 4.144719, 8.237844], [7.178932, 4.144719, 10.748834], [4.970029, 3.507071, 12.42927], [5.522255, 5.738843, 13.744168], [9.387833, 4.782369, 7.0], [11.04451, 3.188246, 8.237844], [11.04451, 3.188246, 10.748834], [8.835608, 2.550597, 12.42927], [9.387833, 4.782369, 13.744168], [-1.104451, 3.825895, 7.0], [0.552226, 2.231772, 8.237844], [0.552226, 2.231772, 10.748834], [12.701186, 1.594123, 12.42927], [-1.104451, 3.825895, 13.744168], [2.761128, 2.869421, 7.0], [4.417804, 1.275298, 8.237844], [4.417804, 1.275298, 10.748834], [2.208902, 0.637649, 12.42927], [2.761128, 2.869421, 13.744168], [6.626706, 1.912948, 7.0], [8.283382, 0.318824, 8.237844], [8.283382, 0.318824, 10.748834], [-1.10445, 12.115335, 12.42927], [6.626706, 1.912948, 13.744168], [10.492284, 0.956474, 7.0], [4.97003, 11.79651, 8.237844], [4.97003, 11.79651, 10.748834], [2.761128, 11.158861, 12.42927], [10.492284, 0.956474, 13.744168], [0.0, 0.0, 7.0], [-5.522254, 10.840036, 8.237844], [-5.522254, 10.840036, 10.748834], [6.626706, 10.202387, 12.42927], [0.0, 0.0, 13.744168], [-1.484733, 5.351929, 20.76876], [11.078397, 6.383604, 18.970964], [-1.484733, 5.351929, 17.173168], [2.104733, 5.351929, 20.76876], [0.31, 6.383603, 18.970964], [2.104733, 5.351929, 17.173168], [11.078397, 2.241106, 20.766411], [2.104733, 3.282464, 18.970964], [11.078397, 2.241106, 17.175517], [0.31, 2.241107, 20.766411], [-1.484733, 3.282465, 18.970964], [0.31, 2.241107, 17.175517], [5.694198, 5.351929, 20.76876], [3.899466, 6.383604, 18.970964], [5.694198, 5.351929, 17.173168], [9.283664, 5.351929, 20.76876], [7.488931, 6.383603, 18.970964], [9.283664, 5.351929, 17.173168], [3.899466, 2.241106, 20.766411], [9.283664, 3.282464, 18.970964], [3.899466, 2.241106, 17.175517], [7.488931, 2.241107, 20.766411], [5.694198, 3.282465, 18.970964], [7.488931, 2.241107, 17.175517], [-5.074198, 11.569008, 20.76876], [7.488932, 12.600684, 18.970964], [-5.074198, 11.569008, 17.173168], [-1.484732, 11.569008, 20.76876], [-3.279465, 12.600683, 18.970964], [-1.484732, 11.569008, 17.173168], [7.488932, 8.458186, 20.766411], [-1.484732, 9.499544, 18.970964], [7.488932, 8.458186, 17.175517], [-3.279465, 8.458186, 20.766411], [-5.074198, 9.499545, 18.970964], [-3.279465, 8.458186, 17.175517], [2.104733, 11.569008, 20.76876], [0.31, 12.600684, 18.970964], [2.104733, 11.569008, 17.173168], [5.694199, 11.569008, 20.76876], [3.899466, 12.600683, 18.970964], [5.694199, 11.569008, 17.173168], [0.31, 8.458186, 20.766411], [5.694199, 9.499544, 18.970964], [0.31, 8.458186, 17.175517], [3.899466, 8.458186, 20.766411], [2.104733, 9.499545, 18.970964], [3.899466, 8.458186, 17.175517]]}, "relaxed": {"symbols": ["Se", "In", "Se", "In", "Se", "Se", "In", "Se", "In", "Se", "Se", "In", "Se", "In", "Se", "Se", "In", "Se", "In", "Se", "Se", "In", "Se", "In", "Se", "Se", "In", "Se", "In", "Se", "Se", "In", "Se", "In", "Se", "Se", "In", "Se", "In", "Se", "Se", "In", "Se", "In", "Se", "Se", "In", "Se", "In", "Se", "Se", "In", "Se", "In", "Se", "Se", "In", "Se", "In", "Se", "Se", "In", "Se", "In", "Se", "Te", "Mo", "Te", "Te", "Mo", "Te", "Te", "W", "Te", "Te", "W", "Te", "Te", "Mo", "Te", "Te", "Mo", "Te", "Te", "W", "Te", "Te", "W", "Te", "Te", "Mo", "Te", "Te", "Mo", "Te", "Te", "W", "Te", "Te", "W", "Te", "Te", "Mo", "Te", "Te", "Mo", "Te", "Te", "W", "Te", "Te", "W", "Te"], "cell": [[14.357862, 0.0, 0.0], [-7.17893, 12.434159, 0.0], [0.0, 0.0, 28.015492]], "positions": [[-3.31334, 11.476572, 7.003788], [-1.656515, 9.88396, 8.270749], [-1.656273, 9.881055, 10.783645], [-3.859111, 9.247, 12.47225], [-3.311876, 11.481182, 13.82241], [0.552474, 10.519183, 7.004702], [2.210349, 8.926185, 8.270605], [2.207121, 8.929634, 10.782919], [0.000617, 8.290989, 12.474946], [0.550927, 10.520283, 13.824458], [4.417404, 9.566295, 7.003597], [6.073966, 7.970999, 8.268022], [6.073333, 7.97367, 10.777982], [3.860133, 7.340374, 12.469349], [4.426932, 9.572312, 13.814938], [8.284625, 8.608374, 7.00431], [9.941476, 7.012869, 8.269912], [9.941381, 7.014264, 10.780094], [7.733556, 6.377015, 12.459201], [8.297622, 8.608666, 13.804436], [-2.20627, 7.652952, 7.003844], [-0.552688, 6.056653, 8.270599], [-0.548892, 6.058304, 10.782271], [-2.754002, 5.418076, 12.471709], [-2.203514, 7.64598, 13.81816], [1.654716, 6.697026, 7.003516], [3.312915, 5.102177, 8.269859], [3.31261, 5.100789, 10.780339], [1.102297, 4.465044, 12.475922], [1.653145, 6.703511, 13.819462], [5.523165, 5.738335, 7.002805], [7.17805, 4.145158, 8.267381], [7.178353, 4.143946, 10.777212], [4.964423, 3.505858, 12.463385], [5.52133, 5.74771, 13.796353], [9.386327, 4.781228, 7.002804], [11.045474, 3.18924, 8.268596], [11.047241, 3.187946, 10.779215], [8.834862, 2.543419, 12.464407], [9.386455, 4.769652, 13.799214], [-1.1033, 3.825897, 7.002328], [0.552315, 2.230648, 8.269052], [0.552582, 2.233123, 10.780415], [12.703901, 1.589408, 12.475762], [-1.108055, 3.81782, 13.823342], [2.760706, 2.869697, 7.003492], [4.417357, 1.274865, 8.268417], [4.415665, 1.272208, 10.779844], [2.20509, 0.637973, 12.475528], [2.752445, 2.878606, 13.818298], [6.626178, 1.913899, 7.003341], [8.282444, 0.319032, 8.270142], [8.282929, 0.318389, 10.782452], [-1.106192, 12.10994, 12.475637], [6.614232, 1.912266, 13.80669], [10.491491, 0.956269, 7.00439], [4.971735, 11.798572, 8.269097], [4.968085, 11.797313, 10.780493], [2.758883, 11.159715, 12.475645], [10.489128, 0.947418, 13.819128], [0.000218, 0.000131, 7.0], [-5.52395, 10.840764, 8.269118], [-5.521069, 10.839206, 10.78018], [6.63058, 10.210285, 12.470755], [0.006534, 0.001339, 13.830109], [-1.48073, 5.352364, 21.002999], [-3.276476, 6.389191, 19.228408], [-1.48573, 5.358801, 17.436929], [2.101206, 5.346594, 21.004238], [0.311789, 6.382097, 19.218366], [2.10947, 5.341605, 17.440038], [11.084489, 2.241788, 21.000513], [2.107033, 3.276992, 19.220095], [11.081795, 2.25283, 17.442559], [0.309765, 2.239963, 20.996142], [-1.481067, 3.287504, 19.218252], [0.311819, 2.241418, 17.433451], [5.69125, 5.347519, 21.015492], [3.896527, 6.377067, 19.231281], [5.698379, 5.343563, 17.466342], [9.288505, 5.353925, 21.014528], [7.48696, 6.38396, 19.241615], [9.281784, 5.362729, 17.462876], [3.896962, 2.234941, 21.002415], [9.290144, 3.287849, 19.231892], [3.908837, 2.235043, 17.445886], [7.493663, 2.236941, 21.006666], [5.696956, 3.275775, 19.233991], [7.500668, 2.246657, 17.45693], [-5.076336, 11.570682, 21.001758], [0.306993, 0.165479, 19.216839], [-5.080288, 11.567236, 17.434039], [-1.483588, 11.566691, 21.000764], [3.899929, 0.160561, 19.219387], [-1.480643, 11.570603, 17.433531], [7.484788, 8.46427, 21.007996], [-1.485242, 9.501946, 19.216523], [7.475781, 8.455568, 17.459928], [-3.27878, 8.463883, 21.000804], [-5.080303, 9.50347, 19.22515], [-3.288969, 8.465353, 17.445303], [2.10658, 11.567459, 21.000861], [7.492911, 0.163618, 19.221638], [2.108548, 11.569994, 17.433619], [5.692539, 11.571575, 21.001936], [11.078554, 0.168769, 19.218668], [5.688109, 11.566818, 17.434316], [0.308666, 8.458659, 20.995623], [5.684927, 9.501936, 19.226377], [0.308073, 8.457302, 17.435125], [3.893198, 8.458787, 21.002856], [2.101632, 9.500193, 19.217493], [3.89479, 8.447393, 17.448677]]}}, "notes_on_the_results": {"warnings": ["Whatever its alignment is said to be, the junction has next to no gap, by HSE06's or r²SCAN's edges or at the k-points of the strained stack. Electrons can then cross between the sheets, which the stack's coarse k-mesh counts badly, so the dipole, the barriers and the type of alignment are unreliable."]}, "run_times": ["r²SCAN+rVV10 relaxation of a free sheet in VASP, on 8×8 k-points (5 atoms): 721 s on 16 vCPUs (AMD EPYC).", "r²SCAN and HSE06 bands of a free sheet in VASP, on 12×12 k-points (5 atoms): 525 s on 16 vCPUs (Intel Xeon).", "r²SCAN bands of a free sheet with spin–orbit coupling in VASP, on 24×24 k-points (5 atoms): 746 s on 16 vCPUs (AMD EPYC).", "r²SCAN+rVV10 relaxation of a free sheet in VASP, on 5×5 k-points (12 atoms): 1,898 s on 16 vCPUs (Intel Xeon).", "r²SCAN and HSE06 bands of a free sheet in VASP, on 6×6 k-points (12 atoms): 557 s on 60 vCPUs (Intel Xeon).", "r²SCAN bands of a free sheet with spin–orbit coupling in VASP, on 6×6 k-points (12 atoms): 683 s on 60 vCPUs (Intel Xeon).", "r²SCAN+rVV10 search for the stack's spacing in VASP, on 2×2 k-points (113 atoms): 5,643 s on 60 vCPUs (AMD EPYC).", "r²SCAN+rVV10 relaxation of the stack in VASP, on 2×2 k-points (113 atoms): 6,187 s on 60 vCPUs (AMD EPYC).", "r²SCAN+rVV10 energy and dipole of the stack in VASP, on 2×2 k-points (113 atoms): 1,836 s on 60 vCPUs (Intel Xeon).", "r²SCAN+rVV10 energy and dipole of the stack's lower sheet in VASP, on 2×2 k-points (65 atoms): 1,836 s on 60 vCPUs (AMD EPYC).", "r²SCAN+rVV10 energy and dipole of the stack's upper sheet in VASP, on 2×2 k-points (48 atoms): 1,286 s on 60 vCPUs (AMD EPYC)."]}